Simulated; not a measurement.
{"formula": "NaMnBr4", "space_group": "C2/c", "property": "relaxed structure and formation energy", "method": {"name": "r²SCAN+U+rVV10 (U = 1.7 eV on Mn)", "program": "dft", "known_error": "On oxides and halides with a U in our tests, it missed measured formation enthalpies by 0.03 eV per atom and volumes by 2% on average. Its competing phases and elements may have used any of our builds. Put on one zero, their energies agreed within 0.13 meV per atom in nine of ten, but about one magnetic run in fifty ended in another state."}, "notes": ["A learned potential took the relaxation's first steps, and DFT finished it. No distortion of lower symmetry was looked for, except any that an order of spins or orbitals brings, so the crystal may be unstable against one.", "The hull is built from a list of measured and predicted phases of these elements, in the same method. Most of those were relaxed by a learned potential and then loosely by DFT, which in a few left the potential's cell as it was.", "The energies of the metals with a U, and of O₂, F₂ and Cl₂, each have a shift that is fitted to measured formation enthalpies.", "A label such as Br1 counts that element's sites, in the structure's order.", "The formation energy is relative to bcc Na, Mn's fitted energy and solid Br₂.", "Our list of phases has no other structure of this formula, so none was compared.", "Its gap is called direct or indirect in the zone of the magnetic cell, which is twice as large as the crystal's primitive cell and folds its bands.", "In our tests on five chlorides and bromides, the gap in r²SCAN with a U was up to 1.5 eV too narrow.", "r²SCAN+U+rVV10 can choose the wrong magnetic order, or give one to a crystal that really has none."], "caution": "Some of these results are doubtful; see the notes after them.", "structure": {"cell": {"a": 16.243, "b": 3.942, "c": 12.462, "beta": 123.3}, "sites": [["Na", "4e", 0, 0.2481, 0.25], ["Mn", "4c", 0.25, 0.25, 0], ["Br", "8f", 0.0817, 0.2507, 0.9556], ["Br", "8f", 0.202, 0.1775, 0.3291]], "relaxed_in": "r²SCAN+U+rVV10 (U = 1.7 eV on Mn)", "before_relaxation": {"source": "a calculated one from the Alexandria database", "space_group": "C2/c", "cell": {"a": 16.776, "b": 4.021, "c": 13.955, "beta": 125.23}, "sites": [["Na", "4e", 0, 0.2449, 0.25], ["Mn", "4c", 0.25, 0.25, 0], ["Br", "8f", 0.0814, 0.2515, 0.9403], ["Br", "8f", 0.21, 0.1631, 0.3471]]}}, "values": {"formation_energy_eV_per_atom": -1.169, "energy_above_hull_meV_per_atom": 60, "band_gap_eV": 0.8, "gap_is_direct": false, "least_direct_gap_eV": 0.83, "density_g_per_cm3": 3.96, "volume_Å3_per_atom": 27.79, "magnetic_order": "antiferromagnetic", "kind_of_order_is_decided_in_this_method": true, "net_moment_μB_per_formula_unit": 0.0, "dimensions_of_bonding": 2, "is_polar": false, "nearest_neighbours_Å": {"Mn–Br": 2.47, "Na–Br": 2.87}, "neighbours": {"Na": "6 Br (2 at 2.87 and 4 at 2.91 Å) [NaBr₆ octahedron, angles 76 to 104°]", "Mn": "6 Br (2 at 2.47, 2 at 2.48 and 2 at 2.90 Å) [MnBr₆ octahedron, uneven bonds, angles 86 to 94°]", "Br1": "1 Mn at 2.47 Å and 2 Na at 2.91 Å", "Br2": "2 Mn at 2.48 and 2.90 Å and 1 Na at 2.87 Å"}, "shortest_distances_of_other_pairs_Å": {"Na–Na": 3.94, "Mn–Mn": 3.94}, "lowest_mixture_of_other_formulas": [{"formula": "MnBr2", "space_group": "P-3m1", "share_of_atoms": 0.5, "formation_energy_eV_per_atom": -1.259, "structure_is_from": "the Materials Project"}, {"formula": "NaBr", "space_group": "Fm-3m", "share_of_atoms": 0.333, "formation_energy_eV_per_atom": -1.8, "structure_is_from": "the Materials Project"}, {"formula": "Br2", "share_of_atoms": 0.167}], "energy_above_that_mixture_meV_per_atom": 60}, "notes_on_the_results": {"notes": ["Through its 6 Br, Na shares edges with 2 Na and 4 Mn. Through its 6 Br, Mn shares edges with 4 Na and 2 Mn.", "The strongest bonds, judged by their lengths, form layers, and the shortest contact between those is Br–Br at 3.69 Å.", "Occupations of the d shells' natural orbitals, out of 1 for each spin, with U = 1.7 eV on Mn: Mn, majority 1.00 × 3, 0.99, 0.73 and minority 0.24, 0.11, 0.06, 0.05, 0.04.", "The electrons with a U may settle in several states, and this is the lowest that a search found in this cell."]}, "run_times": {"relaxation_and_ground_state": ["The learned potential PET-OMat, first guess at the structure, which DFT may not use (12 atoms): 14 s on 4 vCPUs (Intel Xeon).", "r²SCAN+U+rVV10 single point, 2 runs (12 atoms, 36 k-points, spin-polarised): 17 to 22 s each on 4 vCPUs (Intel Xeon).", "r²SCAN+U+rVV10 single point, 21 runs (spin-polarised): from 7 s (24 atoms, 12 k-points, light settings) to 31 s (24 atoms, 48 k-points, light settings) on 16 vCPUs (Intel Xeon), summing to 6.0 min.", "r²SCAN+U+rVV10 search for the lowest filling of the orbitals (12 atoms, 12 k-points, spin-polarised, light settings): 23 s on 4 vCPUs (Intel Xeon).", "r²SCAN+U+rVV10 search for the lowest filling of the orbitals (24 atoms, 6 k-points, spin-polarised, light settings): 15 s on 16 vCPUs (Intel Xeon).", "r²SCAN+U+rVV10 relaxation, 5 runs (spin-polarised): from 16 s (12 atoms, 144 k-points, 2 steps) to 2.5 min (24 atoms, 72 k-points, 4 steps) on 16 vCPUs (Intel Xeon), summing to 3.8 min.", "r²SCAN+U+rVV10 single point with band energies, 3 runs (24 atoms, 72 k-points, spin-polarised): from 37 s (bands at 15 k-points) to 2.6 min (bands at 145 k-points) on 16 vCPUs (Intel Xeon), summing to 4.1 min.", "Together these used 3.9 vCPU-hours."]}}